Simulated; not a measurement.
{"formula": "Fe4RhIr", "space_group": "C2/m", "property": "Bader charges", "method": {"name": "r²SCAN, with Bader's analysis of the density", "program": "our DFT code", "known_error": "In our tests on over 100 crystals, our DFT code's and VASP's mean charges of an element differed by 0.01 e in the median, and by about 0.3 e at most, in perchlorates, where our DFT code's match a calculation with all the electrons."}, "notes": ["A Bader charge is not an oxidation state: in a salt it's usually smaller, and in an alloy it also counts how the atoms share the space.", "Our own script averages the atoms' charges, and gives any maximum of the density on a bond between two like atoms of a non-metal or metalloid to those atoms.", "Electrons between the atoms, as in an electride, count as an atom's unless the density has a maximum there.", "The values leave out spin–orbit coupling.", "The remaining notes are on the crystal's structure and ground state.", "r²SCAN puts the magnetic metals Cr, Fe and Co too low in energy beside many of their compounds, so one that has been made can seem unstable, most of all where that element is among its competing phases.", "The magnetic orders were compared without spin–orbit coupling, which is strong on Rh and Ir, and can change which is lowest.", "r²SCAN can give a metal moments that are too large, or that the real one lacks, and can choose the wrong order."], "values": {"mean_charges_e": {"Fe": 0.4, "Rh": -0.62, "Ir": -0.97}, "mean_basin_volumes_Å3": {"Fe": 10.8, "Rh": 16.0, "Ir": 18.1}}, "structure": {"cell": {"a": 9.503, "b": 2.926, "c": 5.861, "beta": 107.96}, "sites": [["Fe", "4i", 0.3295, 0, 0.1639], ["Fe", "4i", 0.3291, 0, 0.6653], ["Rh", "2a", 0, 0, 0], ["Ir", "2c", 0, 0, 0.5]], "relaxed_in": "r²SCAN", "starting_structure": "a calculated one from the Alexandria database"}, "ground_state": {"method": "r²SCAN", "program": "our DFT code", "energy_above_hull_meV_per_atom": 7, "magnetic_order": "ferromagnetic"}, "run_times": {"this_property": ["Our DFT code, r²SCAN single point with Bader charges (6 atoms, 1,152 k-points, spin-polarised): 42 s on 16 vCPUs (AMD EPYC)."]}}